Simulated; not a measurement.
{"series": "Ions by the loss of all but CF3 from the trifluoromethyl compounds CF3X, in the gas", "what_changes": "the group X", "about": "These values are gathered from the members' own records, and the series may have further members that aren't given here. A pair of members is compared in the methods that have both. The methods disagree on it if two put it in opposite orders, each by more than any stated margin, and it's otherwise too close to tell if one is within that margin. Signs are counted likewise. A percentage is null where the mean size is within the margin. Agreement between methods doesn't show that they're right.", "quantities": [{"quantity": "the threshold at 0 K of dissociative attachment, with the electron on what is lost, in eV", "methods_and_checks": ["A threshold is the least energy that an electron has to bring for the parts at rest, with no barrier or resonance calculated, and a negative one means that the step gives out energy. Single points in PySCF, in a triple-zeta basis with diffuse functions (quadruple zeta for CCSD(T)), on ωB97X-D3(BJ) structures, with a shared spin–orbit shift and, unless the value is vertical, zero-point energy. A member may never have been made. Each ion has the lowest form that any start reached. Other isomers weren't searched for, and may lie lower. Thresholds of attachment aren't checked against measurements."], "members": [{"member": "e⁻ + CHF3 → CF3 + H⁻", "ωB97M-V": 3.77, "PBE0-D3(BJ)": 3.74, "r²SCAN-D4": 3.58, "B2GP-PLYP-D3(BJ)": 3.91, "CCSD(T)": 3.82}, {"member": "e⁻ + CF4 → CF3 + F⁻", "ωB97M-V": 2.26, "PBE0-D3(BJ)": 2.18, "r²SCAN-D4": 2.11, "B2GP-PLYP-D3(BJ)": 2.07, "CCSD(T)": 2.22}, {"member": "e⁻ + CF3Cl → CF3 + Cl⁻", "ωB97M-V": 0.19, "PBE0-D3(BJ)": 0.1, "r²SCAN-D4": 0.01, "B2GP-PLYP-D3(BJ)": 0.04, "CCSD(T)": 0.16}, {"member": "e⁻ + CF3Br → CF3 + Br⁻", "ωB97M-V": -0.25, "PBE0-D3(BJ)": -0.35, "r²SCAN-D4": -0.42, "B2GP-PLYP-D3(BJ)": -0.38, "CCSD(T)": -0.3}, {"member": "e⁻ + CF3I → CF3 + I⁻", "ωB97M-V": -0.66, "PBE0-D3(BJ)": -0.75, "r²SCAN-D4": -0.82, "B2GP-PLYP-D3(BJ)": -0.75, "CCSD(T)": -0.7}, {"member": "e⁻ + CH3CF3 → CF3 + CH3⁻", "ωB97M-V": 4.38, "PBE0-D3(BJ)": 4.29, "r²SCAN-D4": 4.14, "B2GP-PLYP-D3(BJ)": 4.31, "CCSD(T)": 4.32}, {"member": "e⁻ + CF3CN → CF3 + CN⁻", "ωB97M-V": 0.93, "PBE0-D3(BJ)": 0.97, "r²SCAN-D4": 0.84, "B2GP-PLYP-D3(BJ)": 0.92, "CCSD(T)": 0.96}, {"member": "e⁻ + CF3COF → CF3 + FCO⁻ (much stretched)", "note": "FCO⁻ has 1 stretched or broken C–F bond (1.88 Å). Without the long bond, its pieces are CO (Hirshfeld charge -0.44) and F (Hirshfeld charge -0.56).", "ωB97M-V": 1.52, "PBE0-D3(BJ)": 1.63, "r²SCAN-D4": 1.46, "B2GP-PLYP-D3(BJ)": 1.41, "CCSD(T)": 1.49}, {"member": "e⁻ + CF3NO → CF3 + NO⁻", "ωB97M-V": 1.63, "PBE0-D3(BJ)": 1.37, "r²SCAN-D4": 1.19, "B2GP-PLYP-D3(BJ)": 1.45, "CCSD(T)": 1.71}, {"member": "e⁻ + CF3NF2 → CF3 + NF2⁻", "ωB97M-V": 1.65, "PBE0-D3(BJ)": 1.63, "r²SCAN-D4": 1.54, "B2GP-PLYP-D3(BJ)": 1.5, "CCSD(T)": 1.66}, {"member": "e⁻ + CF3OH → CF3 + OH⁻", "ωB97M-V": 3.2, "PBE0-D3(BJ)": 3.13, "r²SCAN-D4": 3.0, "B2GP-PLYP-D3(BJ)": 3.01, "CCSD(T)": 3.1}, {"member": "e⁻ + CF3SH → CF3 + SH⁻", "ωB97M-V": 1.09, "PBE0-D3(BJ)": 0.98, "r²SCAN-D4": 0.88, "B2GP-PLYP-D3(BJ)": 0.97, "CCSD(T)": 1.03}], "agreement": {"margin": 0.05, "all methods": {"on_each_member's_sign": {"agree": 11, "disagree": 0, "too_close_to_tell": 1}, "on_each_pair's_order": {"agree": 62, "disagree": 1, "too_close_to_tell": 3}}, "PBE0-D3(BJ) against ωB97M-V": {"on_each_member's_sign": {"agree": 12, "disagree": 0}, "on_each_pair's_order": {"agree": 62, "disagree": 1, "too_close_to_tell": 3}, "mean_difference": -0.0658, "mean_absolute_difference_as_percent_of_the_mean_size": 5.1, "mean_absolute_difference_in_changes_between_members_as_percent_of_their_mean_size": 5.2}, "r²SCAN-D4 against ωB97M-V": {"on_each_member's_sign": {"agree": 11, "disagree": 0, "too_close_to_tell": 1}, "on_each_pair's_order": {"agree": 63, "disagree": 1, "too_close_to_tell": 2}, "mean_difference": -0.183, "mean_absolute_difference_as_percent_of_the_mean_size": 10.2, "mean_absolute_difference_in_changes_between_members_as_percent_of_their_mean_size": 5.4}, "B2GP-PLYP-D3(BJ) against ωB97M-V": {"on_each_member's_sign": {"agree": 11, "disagree": 0, "too_close_to_tell": 1}, "on_each_pair's_order": {"agree": 63, "disagree": 0, "too_close_to_tell": 3}, "mean_difference": -0.104, "mean_absolute_difference_as_percent_of_the_mean_size": 7.1, "mean_absolute_difference_in_changes_between_members_as_percent_of_their_mean_size": 5.3}, "CCSD(T) against ωB97M-V": {"on_each_member's_sign": {"agree": 12, "disagree": 0}, "on_each_pair's_order": {"agree": 65, "disagree": 0, "too_close_to_tell": 1}, "mean_difference": -0.02, "mean_absolute_difference_as_percent_of_the_mean_size": 2.7, "mean_absolute_difference_in_changes_between_members_as_percent_of_their_mean_size": 3.3}}}, {"quantity": "the threshold at 0 K of dissociative ionisation, in eV", "methods_and_checks": ["A threshold is the least energy that an electron has to bring for the parts at rest, with no barrier or resonance calculated, and a negative one means that the step gives out energy. Single points in PySCF, in a triple-zeta basis with diffuse functions (quadruple zeta for CCSD(T)), on ωB97X-D3(BJ) structures, with a shared spin–orbit shift and, unless the value is vertical, zero-point energy. A member may never have been made. Each ion has the lowest form that any start reached. Other isomers weren't searched for, and may lie lower. The check that follows covers only the members that are marked as within it. On 16 measured thresholds of dissociative ionisation (of halomethanes, three hydrides and three carbonyls), ωB97M-V is off by a mean of 0.25 eV (2.1%), which passes the limit of 3% that was set beforehand, as do its trends."], "members": [{"member": "e⁻ + CHF3 → CF3⁺ + H + 2 e⁻", "note": "It's within the check.", "ωB97M-V": 13.44, "PBE0-D3(BJ)": 13.4, "r²SCAN-D4": 13.38, "B2GP-PLYP-D3(BJ)": 13.49, "CCSD(T)": 13.58}, {"member": "e⁻ + CF4 → CF3⁺ + F + 2 e⁻", "note": "It's within the check.", "ωB97M-V": 14.51, "PBE0-D3(BJ)": 14.48, "r²SCAN-D4": 14.51, "B2GP-PLYP-D3(BJ)": 14.5, "CCSD(T)": 14.6}, {"member": "e⁻ + CF3Cl → CF3⁺ + Cl + 2 e⁻", "note": "It's within the check.", "ωB97M-V": 12.68, "PBE0-D3(BJ)": 12.7, "r²SCAN-D4": 12.7, "B2GP-PLYP-D3(BJ)": 12.62, "CCSD(T)": 12.71}, {"member": "e⁻ + CF3Br → CF3⁺ + Br + 2 e⁻", "note": "It's within the check.", "ωB97M-V": 11.89, "PBE0-D3(BJ)": 12.0, "r²SCAN-D4": 12.03, "B2GP-PLYP-D3(BJ)": 11.92, "CCSD(T)": 11.99}, {"member": "e⁻ + CF3I → CF3⁺ + I + 2 e⁻", "note": "It's within the check.", "ωB97M-V": 11.18, "PBE0-D3(BJ)": 11.3, "r²SCAN-D4": 11.3, "B2GP-PLYP-D3(BJ)": 11.24, "CCSD(T)": 11.28}, {"member": "e⁻ + CH3CF3 → CF3⁺ + CH3 + 2 e⁻", "note": "It's within the check.", "ωB97M-V": 13.34, "PBE0-D3(BJ)": 13.3, "r²SCAN-D4": 13.13, "B2GP-PLYP-D3(BJ)": 13.33, "CCSD(T)": 13.41}, {"member": "e⁻ + C2F6 → CF3⁺ + CF3 + 2 e⁻", "note": "It's within the check.", "ωB97M-V": 13.13, "PBE0-D3(BJ)": 12.98, "r²SCAN-D4": 12.91, "B2GP-PLYP-D3(BJ)": 13.06, "CCSD(T)": 13.23}, {"member": "e⁻ + CF3CN → CF3⁺ + CN + 2 e⁻", "note": "It's within the check.", "ωB97M-V": 14.02, "PBE0-D3(BJ)": 13.94, "r²SCAN-D4": 13.74, "B2GP-PLYP-D3(BJ)": 13.99, "CCSD(T)": 13.85}, {"member": "e⁻ + CF3COF → CF3⁺ + FCO + 2 e⁻", "note": "It's within the check.", "ωB97M-V": 12.82, "PBE0-D3(BJ)": 12.77, "r²SCAN-D4": 12.68, "B2GP-PLYP-D3(BJ)": 12.78, "CCSD(T)": 12.89}, {"member": "e⁻ + CF3NO → CF3⁺ + NO + 2 e⁻", "note": "It's within the check.", "ωB97M-V": 10.65, "PBE0-D3(BJ)": 10.65, "r²SCAN-D4": 10.6, "B2GP-PLYP-D3(BJ)": 10.58, "CCSD(T)": 10.75}, {"member": "e⁻ + CF3NF2 → CF3⁺ + NF2 + 2 e⁻", "note": "It's within the check.", "ωB97M-V": 11.65, "PBE0-D3(BJ)": 11.54, "r²SCAN-D4": 11.47, "B2GP-PLYP-D3(BJ)": 11.6, "CCSD(T)": 11.77}, {"member": "e⁻ + CF3OH → CF3⁺ + OH + 2 e⁻", "note": "It's within the check.", "ωB97M-V": 13.82, "PBE0-D3(BJ)": 13.8, "r²SCAN-D4": 13.73, "B2GP-PLYP-D3(BJ)": 13.81, "CCSD(T)": 13.91}, {"member": "e⁻ + CF3SH → CF3⁺ + SH + 2 e⁻", "ωB97M-V": 12.26, "PBE0-D3(BJ)": 12.25, "r²SCAN-D4": 12.21, "B2GP-PLYP-D3(BJ)": 12.22, "CCSD(T)": 12.31}], "agreement": {"margin": 0.05, "all methods": {"on_each_member's_sign": {"agree": 13, "disagree": 0}, "on_each_pair's_order": {"agree": 76, "disagree": 1, "too_close_to_tell": 1}}, "PBE0-D3(BJ) against ωB97M-V": {"on_each_member's_sign": {"agree": 13, "disagree": 0}, "on_each_pair's_order": {"agree": 78, "disagree": 0}, "mean_difference": -0.0215, "mean_absolute_difference_as_percent_of_the_mean_size": 0.5, "mean_absolute_difference_in_changes_between_members_as_percent_of_their_mean_size": 6.3}, "r²SCAN-D4 against ωB97M-V": {"on_each_member's_sign": {"agree": 13, "disagree": 0}, "on_each_pair's_order": {"agree": 76, "disagree": 0, "too_close_to_tell": 2}, "mean_difference": -0.0769, "mean_absolute_difference_as_percent_of_the_mean_size": 0.9, "mean_absolute_difference_in_changes_between_members_as_percent_of_their_mean_size": 11.1}, "B2GP-PLYP-D3(BJ) against ωB97M-V": {"on_each_member's_sign": {"agree": 13, "disagree": 0}, "on_each_pair's_order": {"agree": 78, "disagree": 0}, "mean_difference": -0.0192, "mean_absolute_difference_as_percent_of_the_mean_size": 0.3, "mean_absolute_difference_in_changes_between_members_as_percent_of_their_mean_size": 3.7}, "CCSD(T) against ωB97M-V": {"on_each_member's_sign": {"agree": 13, "disagree": 0}, "on_each_pair's_order": {"agree": 77, "disagree": 1}, "mean_difference": 0.0685, "mean_absolute_difference_as_percent_of_the_mean_size": 0.7, "mean_absolute_difference_in_changes_between_members_as_percent_of_their_mean_size": 5.0}}}, {"quantity": "the threshold at 0 K of dissociative attachment, with the electron on what remains, in eV", "methods_and_checks": ["A threshold is the least energy that an electron has to bring for the parts at rest, with no barrier or resonance calculated, and a negative one means that the step gives out energy. Single points in PySCF, in a triple-zeta basis with diffuse functions (quadruple zeta for CCSD(T)), on ωB97X-D3(BJ) structures, with a shared spin–orbit shift and, unless the value is vertical, zero-point energy. A member may never have been made. Each ion has the lowest form that any start reached. Other isomers weren't searched for, and may lie lower. Thresholds of attachment aren't checked against measurements."], "members": [{"member": "e⁻ + CHF3 → CF3⁻ + H", "ωB97M-V": 2.69, "PBE0-D3(BJ)": 2.82, "r²SCAN-D4": 2.76, "B2GP-PLYP-D3(BJ)": 2.77, "CCSD(T)": 2.77}, {"member": "e⁻ + CF4 → CF3⁻ + F", "ωB97M-V": 3.76, "PBE0-D3(BJ)": 3.9, "r²SCAN-D4": 3.89, "B2GP-PLYP-D3(BJ)": 3.77, "CCSD(T)": 3.8}, {"member": "e⁻ + CF3Cl → CF3⁻ + Cl", "ωB97M-V": 1.94, "PBE0-D3(BJ)": 2.12, "r²SCAN-D4": 2.07, "B2GP-PLYP-D3(BJ)": 1.89, "CCSD(T)": 1.91}, {"member": "e⁻ + CF3Br → CF3⁻ + Br", "ωB97M-V": 1.15, "PBE0-D3(BJ)": 1.42, "r²SCAN-D4": 1.4, "B2GP-PLYP-D3(BJ)": 1.19, "CCSD(T)": 1.19}, {"member": "e⁻ + CF3I → CF3⁻ + I", "ωB97M-V": 0.43, "PBE0-D3(BJ)": 0.72, "r²SCAN-D4": 0.68, "B2GP-PLYP-D3(BJ)": 0.51, "CCSD(T)": 0.48}, {"member": "e⁻ + CH3CF3 → CF3⁻ + CH3", "ωB97M-V": 2.59, "PBE0-D3(BJ)": 2.72, "r²SCAN-D4": 2.5, "B2GP-PLYP-D3(BJ)": 2.6, "CCSD(T)": 2.61}, {"member": "e⁻ + C2F6 → CF3⁻ + CF3", "ωB97M-V": 2.39, "PBE0-D3(BJ)": 2.4, "r²SCAN-D4": 2.28, "B2GP-PLYP-D3(BJ)": 2.34, "CCSD(T)": 2.43}, {"member": "e⁻ + CF3CN → CF3⁻ + CN", "ωB97M-V": 3.27, "PBE0-D3(BJ)": 3.36, "r²SCAN-D4": 3.12, "B2GP-PLYP-D3(BJ)": 3.26, "CCSD(T)": 3.05}, {"member": "e⁻ + CF3COF → CF3⁻ + FCO", "ωB97M-V": 2.07, "PBE0-D3(BJ)": 2.19, "r²SCAN-D4": 2.05, "B2GP-PLYP-D3(BJ)": 2.05, "CCSD(T)": 2.09}, {"member": "e⁻ + CF3NO → CF3⁻ + NO", "ωB97M-V": -0.09, "PBE0-D3(BJ)": 0.07, "r²SCAN-D4": -0.02, "B2GP-PLYP-D3(BJ)": -0.15, "CCSD(T)": -0.05}, {"member": "e⁻ + CF3NF2 → CF3⁻ + NF2", "ωB97M-V": 0.9, "PBE0-D3(BJ)": 0.96, "r²SCAN-D4": 0.85, "B2GP-PLYP-D3(BJ)": 0.88, "CCSD(T)": 0.97}, {"member": "e⁻ + CF3OH → CF3⁻ + OH", "ωB97M-V": 3.07, "PBE0-D3(BJ)": 3.22, "r²SCAN-D4": 3.11, "B2GP-PLYP-D3(BJ)": 3.09, "CCSD(T)": 3.11}, {"member": "e⁻ + CF3SH → CF3⁻ + SH", "ωB97M-V": 1.52, "PBE0-D3(BJ)": 1.67, "r²SCAN-D4": 1.58, "B2GP-PLYP-D3(BJ)": 1.49, "CCSD(T)": 1.51}], "agreement": {"margin": 0.05, "all methods": {"on_each_member's_sign": {"agree": 12, "disagree": 1}, "on_each_pair's_order": {"agree": 76, "disagree": 1, "too_close_to_tell": 1}}, "PBE0-D3(BJ) against ωB97M-V": {"on_each_member's_sign": {"agree": 12, "disagree": 1}, "on_each_pair's_order": {"agree": 78, "disagree": 0}, "mean_difference": 0.145, "mean_absolute_difference_as_percent_of_the_mean_size": 7.3, "mean_absolute_difference_in_changes_between_members_as_percent_of_their_mean_size": 6.1}, "r²SCAN-D4 against ωB97M-V": {"on_each_member's_sign": {"agree": 12, "disagree": 0, "too_close_to_tell": 1}, "on_each_pair's_order": {"agree": 76, "disagree": 0, "too_close_to_tell": 2}, "mean_difference": 0.0446, "mean_absolute_difference_as_percent_of_the_mean_size": 5.5, "mean_absolute_difference_in_changes_between_members_as_percent_of_their_mean_size": 11.0}, "B2GP-PLYP-D3(BJ) against ωB97M-V": {"on_each_member's_sign": {"agree": 13, "disagree": 0}, "on_each_pair's_order": {"agree": 78, "disagree": 0}, "mean_difference": 0.0, "mean_absolute_difference_as_percent_of_the_mean_size": 1.9, "mean_absolute_difference_in_changes_between_members_as_percent_of_their_mean_size": 3.9}, "CCSD(T) against ωB97M-V": {"on_each_member's_sign": {"agree": 12, "disagree": 0, "too_close_to_tell": 1}, "on_each_pair's_order": {"agree": 77, "disagree": 1}, "mean_difference": 0.0138, "mean_absolute_difference_as_percent_of_the_mean_size": 2.7, "mean_absolute_difference_in_changes_between_members_as_percent_of_their_mean_size": 5.0}}}]}